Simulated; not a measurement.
{"formula": "La2AuP2O", "space_group": "C2/m", "property": "vacancy", "of": {"defect": "La vacancy", "charge": 0}, "method": {"name": "r²SCAN supercell, relaxed in a fixed cell", "program": "dft", "known_error": "In 25 pure metals the vacancy's energy was 0.3 eV from the measured one on average and up to 1.1 eV off; no alloy or metallic compound was checked, and of magnetic compounds only two oxides, whose O vacancies were 0.3 and 0.9 eV too high."}, "notes": ["An element's sites are numbered in the order in which the structure lists them.", "The values leave out spin–orbit coupling."], "caution": "The crystal's structure or ground state is in some doubt; see the notes after the results.", "values": {"formation_energy_with_its_atom_put_in_its_element_eV": null, "element_as": null, "change_of_net_moment_muB": null}, "structure": {"cell": {"a": 15.456, "b": 4.281, "c": 10.099, "beta": 130.46}, "sites": [["La", "4i", 0.1323, 0, 0.4522], ["La", "4i", 0.174, 0, 0.1147], ["Au", "4i", 0.413, 0, 0.2023], ["P", "4i", 0.1456, 0, 0.7674], ["P", "4i", 0.4537, 0, 0.8585], ["O", "4i", 0.2767, 0, 0.4243]], "relaxed_in": "r²SCAN", "starting_structure": "a calculated one from the Materials Project"}, "ground_state": {"method": "r²SCAN", "program": "dft", "energy_above_hull_meV_per_atom": 0, "magnetic_order": "none"}, "notes_on_the_results": {"notes": ["Its energy isn't settled. It seems to shift the Fermi level of so small a supercell, which can make its energy far too high. In a supercell of 60 atoms that repeats every 10.1 Å, the calculation gave 5.67 eV for the vacancy on La2, against double hcp La (space group P6_3/mmc). A lone vacancy's energy in this crystal may be very different, so nothing here counts as a value. A learned potential (PET-OMat) gave DFT its first guess.", "The remaining notes are on the crystal's structure and ground state.", "The ground state's bands, in r²SCAN, touch or overlap only slightly, and that functional can close a real gap."]}, "run_times": {"this_property": ["The learned potential PET-OMat, relaxations of a supercell with a vacancy (59 atoms, 2 defect positions): 41 s on 16 vCPUs (AMD EPYC).", "r²SCAN relaxation in a fixed cell, 5 runs (16 k-points): from 52 s (59 atoms, 5 steps) to 66 s (59 atoms, 6 steps) on 16 vCPUs (AMD EPYC), summing to 4.9 min.", "r²SCAN single point, 4 runs: from 28 s (59 atoms, 16 k-points) to 2.9 min (59 atoms, 120 k-points) on 16 vCPUs (AMD EPYC), summing to 4.8 min.", "r²SCAN single point (12 atoms, 80 k-points): 12 s on 4 vCPUs (AMD EPYC).", "Together these used 2.8 vCPU-hours.", "Its runs, timed or not, include those on the perfect crystal, but not any shared ones behind its element's energy."]}}